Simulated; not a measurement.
{"formula": "CdNiPuO6", "space_group": "C2/c", "property": "magnetic ground state among collinear orders", "method": {"name": "r²SCAN+U (U = 2.4 eV on Ni)", "program": "dft", "known_error": "On oxides and halides with a U in our tests, it told rightly whether a magnet has a net moment or is an antiferromagnet in 158 of 184, missed measured ordered moments by 0.3 μB on average, and gave an order to 10 of 11 that really have none."}, "notes": ["The moments are spins alone, and a site's is that within a sphere whose radius is about 0.4 of its atom's shortest bond.", "A label such as O2 counts that element's sites, in the structure's order.", "The values with spin–orbit coupling rest on a further run, with no atom moved and the spins started along c. All the others leave it out. A small change in an actinide's spin doesn't show that the coupling matters little.", "A partly filled 5f shell has several states in r²SCAN, and a calculation can end in one that is up to 0.1 eV per atom above the lowest, with another gap and another ranking of the magnetic orders. An order of the 5f electrons can distort a crystal far more here than it really does: in our tests it strained a cubic one by 3.5%.", "The moments on plutonium are the spins alone, without the orbital moment, which opposes the spin and is usually as large or larger. The real moments on plutonium, and their order, may be quite different, or they may vanish.", "r²SCAN puts the filled 5f levels of plutonium too high and the empty ones too low, so the real gap may be much wider than r²SCAN's, as it was by 1.5 to 2 eV in our tests of three dioxides.", "With spin–orbit coupling a gap in r²SCAN+U is usually too narrow, so it needn't be nearer the real one than the gap without."], "caution": "Some of these results are doubtful; see the notes after them.", "structure": {"cell": {"a": 5.31, "b": 8.715, "c": 9.748, "beta": 91.54}, "sites": [["Cd", "4a", 0, 0, 0], ["Ni", "4e", 0, 0.3238, 0.25], ["Pu", "4e", 0, 0.6612, 0.25], ["O", "8f", 0.134, 0.4863, 0.3615], ["O", "8f", 0.1663, 0.1846, 0.8638], ["O", "8f", 0.1669, 0.1735, 0.3564]], "relaxed_in": "r²SCAN+U (U = 2.4 eV on Ni)", "starting_structure": "a calculated one from the Alexandria database"}, "values": {"magnetic_order": "antiferromagnetic", "kind_of_order_is_decided_in_this_method": true, "net_moment_μB_per_formula_unit": 0.0, "site_moments_μB": {"Ni": [0.99, -0.99], "Pu": [1.11, -1.11], "O2": [0.12, -0.12]}, "with_spin_orbit": {"sizes_of_spin_moments_μB": {"Ni": 1.0, "Pu": 1.02}}, "without_it_on_the_same_k_points": {"sizes_of_spin_moments_μB": {"Ni": 0.99, "Pu": 1.11}}, "list_of_orders_from_another_structure_or_filling": [{"order": "spins opposed in none of the Ni–Pu pairs at 2.94 Å, all at 3.01 Å and all at 4.88 Å", "energy_meV_per_magnetic_atom": -2.3}, {"order": "the ground state's order (spins opposed in all of the Ni–Pu pairs at 2.94 Å, all at 3.01 Å and none at 4.88 Å)", "energy_meV_per_magnetic_atom": -2.1}, {"order": "Ni opposed to Pu (spins opposed in all of the Ni–Pu pairs at 2.94 Å, all at 3.01 Å and all at 4.88 Å)", "energy_meV_per_magnetic_atom": -1.8}, {"order": "parallel spins", "energy_meV_per_magnetic_atom": 0}]}, "ground_state": {"method": "r²SCAN+U", "program": "dft", "energy_above_hull_meV_per_atom": 77}, "notes_on_the_results": {"notes": ["By their coarse meshes of k-points, the list's energies can be several meV off.", "The runs in the list of orders had another structure, spin state or filling of the orbitals than the ground state, so their energies don't measure the coupling of its spins.", "The crystal's relaxation began in space group P-31c with 18 atoms in the primitive cell, and didn't keep that symmetry.", "Spins are opposed in all of the Ni–Pu pairs at 2.94 Å and in all at 3.01 Å. The spins form alternating (110) layers, 1.5 to 3.0 Å apart.", "This is the lowest state found from 25 collinear starts. The list's distances and energies, per Ni or Pu atom, are from rougher runs with fewer k-points, on one structure close to the final one. With the two compared states relaxed and with the full k-points, this state lies 2.1 meV per Ni or Pu atom below parallel spins. The order that is lowest in the list has no final run to set against this one, so the pattern of the opposed spins is in doubt. The list leaves out further states, from +0.1 up.", "The starting structure's symmetry leaves electrons in a partly filled degenerate level, so strains that split it were tried too, and led to this state.", "Parallel spins gain 99 meV per Ni or Pu atom on leaving the crystal's symmetry, under which the electrons share a degenerate level's orbitals equally. That comes from filling some of those orbitals rather than others, together with the distortion, and mostly from the filling if the atoms hardly move. The comparison of the orders allows for it.", "The electrons with a U may settle in several states, and this is the lowest that a search found in this cell."]}}